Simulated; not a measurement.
{"formula": "La6Sb2As3Te", "space_group": "C2/m", "property": "relaxed structure and formation energy", "method": {"name": "r²SCAN+rVV10", "program": "dft"}, "notes": ["A learned potential took the relaxation's first steps, and DFT finished it. No distortion of lower symmetry was looked for, except any that an order of spins or orbitals brings, so the crystal may be unstable against one.", "The values with spin–orbit coupling rest on a further run, with no atom moved. All the others leave it out.", "The hull is built from a list of measured and predicted phases of these elements, in the same method. Most of those were relaxed by a learned potential and then loosely by DFT, which in a few left the potential's cell as it was.", "The states at the Fermi level are averaged over about 0.1 eV.", "A label such as La1 counts that element's sites, in the structure's order.", "The formation energy is relative to double hcp La, rhombohedral Sb, grey As and trigonal Te.", "Our list of phases has no other structure of this formula, so none was compared."], "structure": {"cell": {"a": 19.57, "b": 4.466, "c": 8.996, "beta": 103.77}, "sites": [["La", "4i", 0.164, 0, 0.0912], ["La", "4i", 0.1719, 0, 0.576], ["La", "4i", 0.4964, 0, 0.7644], ["Sb", "4i", 0.3344, 0, 0.1686], ["As", "2a", 0, 0, 0], ["As", "4i", 0.3344, 0, 0.6662], ["Te", "2c", 0, 0, 0.5]], "relaxed_in": "r²SCAN+rVV10", "before_relaxation": {"source": "a calculated one from the Alexandria database", "space_group": "C2/m", "cell": {"a": 19.611, "b": 4.476, "c": 9.019, "beta": 103.8}, "sites": [["La", "4i", 0.1638, 0, 0.0911], ["La", "4i", 0.1718, 0, 0.5755], ["La", "4i", 0.4963, 0, 0.7641], ["Sb", "4i", 0.3343, 0, 0.1686], ["As", "2a", 0, 0, 0], ["As", "4i", 0.3343, 0, 0.6664], ["Te", "2c", 0, 0, 0.5]]}}, "values": {"formation_energy_eV_per_atom": -1.759, "energy_above_hull_meV_per_atom": 7, "cohesive_energy_eV_per_atom": 5.31, "band_gap_eV": 0.0, "states_at_fermi_level_per_eV_per_atom": 0.22, "unenhanced_sommerfeld_coefficient_mJ_per_K2_per_mol_of_atoms": 0.53, "density_g_per_cm3": 6.22, "volume_Å3_per_atom": 31.82, "magnetic_order": "none", "formation_energy_with_spin_orbit_eV_per_atom": -1.761, "band_gap_with_spin_orbit_eV": 0.0, "states_at_fermi_level_with_spin_orbit_per_eV_per_atom": 0.23, "dimensions_of_bonding": 3, "is_polar": false, "nearest_neighbours_Å": {"La–As": 3.07, "La–Sb": 3.22, "La–Te": 3.27}, "neighbours": {"La1": "3 As at 3.12 Å and 3 Sb at 3.24 Å", "La2": "3 As (1 at 3.09 and 2 at 3.10 Å), 2 Sb at 3.23 Å and 1 Te at 3.27 Å [LaAs₃Te, with angles of 89, 92, 93 and 177°]", "La3": "3 As (2 at 3.07 and 1 at 3.08 Å), 1 Sb at 3.22 Å and 2 Te at 3.28 Å", "Sb": "6 La (1 at 3.22, 2 at 3.23 and 3 at 3.24 Å) [octahedron, angles 87 to 95°]", "As1 and As2": "6 La at 3.07 to 3.12 Å [AsLa₆ octahedron, angles 87 to 94°]", "Te": "6 La (2 at 3.27 and 4 at 3.28 Å) [TeLa₆ octahedron, angles 86 to 94°]"}, "lowest_mixture_of_other_formulas": [{"formula": "La6As5Te", "space_group": "C2/m", "share_of_atoms": 0.6, "formation_energy_eV_per_atom": -1.87, "structure_is_from": "Alexandria"}, {"formula": "La6Sb5Te", "space_group": "C2/m", "share_of_atoms": 0.4, "formation_energy_eV_per_atom": -1.609, "structure_is_from": "Alexandria"}], "energy_above_that_mixture_meV_per_atom": 7}, "notes_on_the_results": {"notes": ["Through its 3 As, La1 shares edges with 3 La, and corners with 9 La (La–As–La 91 to 180°). Through its 3 As and 1 Te, La2 shares edges with 5 La, and corners with 10 La (La–As/Te–La 91 to 180°). Through its 3 As and 2 Te, La3 shares edges with 8 La, and corners with 9 La (La–As/Te–La 92 to 180°). That count leaves out Sb.", "No lower state came from starting with parallel spins."], "on_the_method": {"known_error": "On compounds with a large volume per atom in our tests, it missed measured formation enthalpies by 0.06 eV per atom and volumes by 1.7% on average. Its competing phases and elements may have used any of our builds. Put on one zero, their energies agreed within 0.13 meV per atom in nine of ten, but about one magnetic run in fifty ended in another state."}}, "run_times": {"relaxation_and_ground_state": ["The learned potential PET-MAD, first guess at the structure, which DFT may not use (12 atoms): 10 s on 4 vCPUs (AMD EPYC).", "r²SCAN+rVV10 single point (12 atoms, 24 k-points, spin-polarised): 28 s on 4 vCPUs (AMD EPYC).", "r²SCAN+rVV10 single point, 4 runs (12 atoms): from 8 s (96 k-points, light settings) to 21 s (270 k-points) on 16 vCPUs (AMD EPYC), summing to 57 s.", "r²SCAN+rVV10 relaxation (12 atoms, 108 k-points, 5 steps): 23 s on 16 vCPUs (AMD EPYC).", "r²SCAN+rVV10 single point with band energies (12 atoms, 135 k-points, bands at 196 k-points): 31 s on 16 vCPUs (AMD EPYC).", "r²SCAN+rVV10 single point with density of states (12 atoms, 80 k-points, 640-point k-mesh for the density of states): 27 s on 16 vCPUs (AMD EPYC).", "r²SCAN+rVV10+SOC single point with density of states (12 atoms, 80 k-points, 640-point k-mesh for the density of states): 2.0 min on 16 vCPUs (AMD EPYC).", "Together these used 72 vCPU-minutes."]}}